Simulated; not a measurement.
{"formula": "Rb2GeOSeS", "space_group": "C2/m", "property": "electric field gradients and quadrupole couplings", "method": {"name": "r²SCAN+rVV10", "program": "dft", "known_error": "In our tests on 74 crystals, 83 quadrupole couplings of various elements lay typically 10% from the measured ones, and within 25% four times in five, though small ones can be far off."}, "notes": ["The gradients are for atoms at rest. Vzz is the tensor's principal value of largest size. A coupling is the size of eQVzz/h, for the isotope's tabulated quadrupole moment Q (Stone, IAEA, INDC(NDS)-0833, 2021). A site's number counts its element's sites in the structure's order.", "The remaining notes are on the crystal's structure and ground state.", "The gap in r²SCAN+rVV10 is typically 20 to 30% too narrow, by our tests."], "caution": "Some of these results are doubtful; see the notes after them.", "structure": {"cell": {"a": 14.156, "b": 6.716, "c": 9.652, "beta": 131.14}, "sites": [["Rb", "4i", 0.068, 0, 0.3002], ["Rb", "4i", 0.3201, 0, 0.2101], ["Ge", "4i", 0.3897, 0, 0.8289], ["O", "4g", 0, 0.3097, 0], ["Se", "4i", 0.2021, 0, 0.7636], ["S", "4i", 0.3829, 0, 0.5999]], "relaxed_in": "r²SCAN+rVV10", "starting_structure": "a calculated one from the Open Quantum Materials Database"}, "values": {"sites": {"Rb1": {"Vzz_1e21_V_per_m2": 3.7, "asymmetry": 0.6, "Vzz_axis": "along a (towards a neighbouring Se)", "isotope": "87Rb", "quadrupole_coupling_size_MHz": 11.9, "highest_NQR_line_MHz": 6.32}, "Rb2": {"Vzz_1e21_V_per_m2": 4.1, "asymmetry": 0.55, "Vzz_axis": "towards a neighbouring S", "isotope": "87Rb", "quadrupole_coupling_size_MHz": 13.2, "highest_NQR_line_MHz": 6.95}, "Ge": {"Vzz_1e21_V_per_m2": 9.31, "asymmetry": 0.41, "isotope": "73Ge", "quadrupole_coupling_size_MHz": 44.1, "highest_NQR_line_MHz": 7.25}, "O": {"Vzz_1e21_V_per_m2": -9.39, "asymmetry": 0.88, "isotope": "17O", "quadrupole_coupling_size_MHz": 5.81, "highest_NQR_line_MHz": 1.57}, "Se": {"Vzz_1e21_V_per_m2": 37.7, "asymmetry": 0.12}, "S": {"Vzz_1e21_V_per_m2": 15.8, "asymmetry": 0.14, "isotope": "33S", "quadrupole_coupling_size_MHz": 26.6, "highest_NQR_line_MHz": 13.3}}}, "ground_state": {"method": "r²SCAN+rVV10", "program": "dft", "energy_above_hull_meV_per_atom": 25, "magnetic_order": "none"}, "notes_on_the_results": {"notes": ["Where the asymmetry is near 1, Vzz's sign and axis say little."]}, "run_times": {"this_property": ["r²SCAN+rVV10 single point with electric field gradients (12 atoms, 135 k-points): 14 s on 16 vCPUs (Intel Xeon)."]}}